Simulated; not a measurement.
{"formula": "Na2SO4", "space_group": "Fddd", "property": "the electronic and static permittivities, Born charges and optical vibrations at Γ", "method": {"name": "the dielectric response, starting from the crystal as relaxed in HSEsol", "program": "our DFT code", "run_in": "HSEsol", "as_run": ["Our DFT code calculated the response to a field and the vibrations at Γ by perturbation theory in HSEsol, for the relaxed crystal. The force constants come from a coarser k-mesh than usual, and are corrected by the change that r²SCAN shows between the two."], "by_quantity": ["birefringence: HSEsol, of the electrons alone, at long wavelengths; in size", "refractive index: HSEsol, of the electrons alone, at long wavelengths"], "in_general": "Perturbation theory gives the electronic permittivity and, except in most magnets, the Born charges. Where it can't take the ground state's functional, another stands in. Harmonic vibrations give the ions' part. Against measurements, r²SCAN's electronic permittivity was typically 5% off (HSE06's 2%), at worst 31% high or 66% low, and the top frequency 3%. Across 120 crystals, r²SCAN's static permittivity was typically 4% off below 20, and 21% above. Our DFT code gives the electrons' response and force constants. A repeat uses VASP. Our own scripts take slopes where runs give only forces or Berry phases, impose symmetry and sum rules, find the modes, and apply Gonze and Lee's formulas."}, "notes": ["Our DFT code calculated the response to a field and the vibrations at Γ by perturbation theory in HSEsol, for the relaxed crystal. The force constants come from a coarser k-mesh than usual, and are corrected by the change that r²SCAN shows between the two."], "structure": {"origin_choice": 2, "cell": {"a": 5.835, "b": 9.733, "c": 12.211}, "sites": [["Na", "16f", 0.125, 0.4399, 0.125], ["S", "8a", 0.125, 0.125, 0.125], ["O", "32h", 0.0206, 0.2857, 0.4431]], "relaxed_in": "HSEsol", "starting_structure": "a measured one from the Crystallography Open Database"}, "values": {"electronic_permittivity": 2.15, "static_permittivity": 5.6, "refractive_index": 1.468, "birefringence": 0.015, "lowest_optical_vibration_at_Γ_in_cm⁻¹": 87, "highest_vibration_at_Γ_without_the_longitudinal_shift_in_cm⁻¹": 1191, "highest_vibration_at_Γ_with_the_longitudinal_shift_in_cm⁻¹": 1245}, "notes_on_the_results": {"notes": ["Electronic permittivity ε∞, with the ions held: 2.13 along a, 2.18 along b and 2.15 along c, with a mean of 2.15. Well below the gap and above the vibrations, the mean gives a refractive index of 1.468, and the birefringence is 0.015.", "Born charges in e, as means over directions: Na +1.11, S +3.25, O −1.37 (principal values −2.10, −1.05 and −0.96).", "Static permittivity, with the ions free and the cell held: 5.81 along a, 6.79 along b and 4.13 along c, with a mean of 5.58. Of the 3.43 that the ions add to the mean, 1.00 comes from the vibration at 170 cm⁻¹ (kinetic energy 63% Na and 28% O), 0.77 from that at 145 cm⁻¹ (62% O and 34% Na) and 0.62 from that at 179 cm⁻¹ (62% O and 34% Na). The polar vibrations' mean frequency, weighted by what each adds and taken over inverse squares, is 183 cm⁻¹.", "Optical vibrations at Γ, without the longitudinal shift, run from 87 to 1191 cm⁻¹, and number 39. The lowest one's kinetic energy is 43% O, 43% Na and 13% S, and the highest one's 55% O and 45% S. With the field that a long polar wave brings, the highest frequency in any direction is 1245 cm⁻¹."]}, "run_times": {"this_calculation": ["Our DFT code, HSEsol DFPT Γ-point phonons with their ground state (14 atoms, 3×3×3 k-mesh): 4.9 min on 16 vCPUs (Intel Xeon).", "Our DFT code, r²SCAN DFPT Γ-point phonons with their ground state, 2 runs (14 atoms): 53 s (63 k-points) and 85 s (3×3×3 k-mesh) on 16 vCPUs.", "Our DFT code, HSEsol single point (14 atoms, 16 k-points): 16 s on 16 vCPUs (Intel Xeon).", "Our DFT code, HSEsol DFPT permittivity and Born charges with their ground state (14 atoms, 16 k-points): 2.1 min on 16 vCPUs (Intel Xeon).", "Together these used 2.6 vCPU-hours."]}}